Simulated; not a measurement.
{"formula": "NdPO4", "space_group": "P2_1/c", "property": "the elastic constants, and the bulk, shear and Young's moduli, in a hybrid", "method": {"name": "small strains in a hybrid, starting from the crystal as relaxed in HSEsol", "program": "dft", "run_in": "HSEsol", "as_run": ["The DFT code strained the relaxed crystal in HSEsol. Its stresses are corrected for a coarse k-mesh by runs of r²SCAN."], "in_general": "The crystal is strained slightly along each independent direction, in the hybrid that relaxed it and its own magnetic order. Each cell's atoms are relaxed on a coarse k-mesh, and r²SCAN's change of stress on a fine one corrects for that, except in a magnetic or correlated insulator, or where a strain nearly closes r²SCAN's gap. The moduli are Hill's means at 0 K. The DFT code relaxes the crystal and each strained cell's atoms, and gives the stresses. Our own scripts combine them and fit the constants.", "caveats": ["Our PAW files hold the 4f electrons of Nd in the core, as those of a trivalent ion, so its 4f moments and levels are left out unless a method treats that shell by name."]}, "notes": ["The DFT code strained the relaxed crystal in HSEsol. Its stresses are corrected for a coarse k-mesh by runs of r²SCAN."], "values": {"bulk_modulus_in_GPa": 131, "shear_modulus_in_GPa": 65, "Young's_modulus_in_GPa": 168}, "structure": {"cell": {"a": 6.356, "b": 6.927, "c": 8.074, "beta": 126.1}, "sites": [["Nd", "4e", 0.1833, 0.157, 0.2823], ["P", "4e", 0.309, 0.662, 0.1967], ["O", "4e", 0.1162, 0.6677, 0.618], ["O", "4e", 0.19, 0.5042, 0.2501], ["O", "4e", 0.3366, 0.6042, 0.0272], ["O", "4e", 0.4133, 0.2126, 0.1247]], "relaxed_in": "HSEsol", "starting_structure": "a measured one from the Crystallography Open Database"}, "notes_on_the_results": {"notes": ["Elastic constants in GPa (atoms relaxed under strains of about 1%, x along a and y in the plane of a and b): C₁₁ = 282, C₁₂ = 74.6, C₁₃ = 79.2, C₂₂ = 246, C₂₃ = 79.1, C₃₃ = 210, C₄₄ = 60.4, C₅₅ = 54.9, C₆₆ = 56.7, C₁₅ = −0.5, C₂₅ = −20.2, C₃₅ = −16.1, C₄₆ = −15.2.", "A polycrystal, by Hill's mean: bulk modulus 131 GPa, shear modulus 65.1 GPa, Young's modulus 168 GPa, Poisson's ratio 0.29.", "Held at the hybrid's lattice and not its own, and with its atoms relaxed, r²SCAN gives a bulk modulus of 143 GPa and a shear modulus of 67.7 GPa."]}, "run_times": {"this_calculation": ["r²SCAN relaxation in a fixed cell for the elastic constants, 9 runs (24 atoms, 72 k-points): from 32 s to 56 s (both of those: 6 steps) on 16 vCPUs, summing to 6.1 min.", "HSEsol relaxation in a fixed cell for the elastic constants, 8 runs (24 atoms, 12 k-points): from 1.7 min (4 steps) to 4.3 min (5 steps) on 16 vCPUs, summing to 21 min.", "r²SCAN single point for the elastic constants, 12 runs (24 atoms): from 6 s (12 k-points) to 25 s (72 k-points) on 4 vCPUs, summing to 2.6 min.", "r²SCAN single point for the elastic constants, 4 runs (24 atoms, 72 k-points): 6 to 17 s each on 16 vCPUs, summing to 42 s.", "Together these used 7.6 vCPU-hours."]}}